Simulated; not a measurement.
{"material": "amorphous Si₉₃Zr₇ oxynitride with 87% N", "nominal_atomic_percent": {"N": 50.66, "O": 7.57, "Si": 38.85, "Zr": 2.92}, "how_its_cells_were_made": "The learned potential PET-MAD-S 1.6 cooled 6 melts of about 101 atoms (starting temperature 3600 to 4000 K) at 79 to 87 K/ps, with its pressure corrected to DFT's, to 45% of their starting temperature, and then to 300 K in a few ps. VASP, in r²SCAN+rVV10 without spin, then relaxed each glass's atoms and volume at 0 K. Springs kept the hot anions from pairing. So fast a quench leaves more disorder than a real glass has, and the composition may really crystallise or unmix.", "cell": "Number 2 of 6. One cell's values scatter about the glass's.", "atoms_in_the_cell": {"N": 50, "O": 7, "Si": 38, "Zr": 3}, "structure": {"method": "A learned potential's quench, last relaxed in r²SCAN+rVV10 by our DFT code.", "cubic_cell_side_angstrom": 10.391, "positions_angstrom": {"N": [[6.13, 10.03, 7.22], [0.46, 3.76, 9.73], [5.74, 5.69, 0.35], [1.01, 8.37, 8.27], [4.25, 7.87, 1.29], [7.03, 8.78, 1.45], [5.41, 10.2, 10.11], [4.31, 5.53, 5.0], [2.18, 9.86, 1.27], [6.33, 10.03, 4.39], [9.74, 2.53, 1.88], [0.72, 7.33, 3.75], [2.93, 3.07, 5.1], [4.97, 2.82, 7.09], [2.44, 1.63, 7.06], [8.9, 10.16, 3.06], [2.95, 8.87, 3.73], [2.03, 2.5, 1.13], [4.08, 0.45, 5.19], [0.39, 5.11, 1.68], [4.66, 0.16, 2.24], [1.05, 0.6, 9.34], [8.64, 10.01, 5.75], [7.09, 5.47, 5.06], [9.32, 5.28, 4.04], [9.07, 6.85, 6.59], [8.09, 7.82, 4.01], [4.09, 4.67, 2.51], [1.53, 9.3, 5.83], [5.56, 7.98, 9.21], [8.98, 1.82, 9.63], [1.22, 0.69, 3.73], [4.68, 5.69, 7.85], [8.09, 3.9, 0.03], [6.92, 4.1, 2.45], [8.88, 9.85, 8.27], [2.67, 7.2, 6.29], [0.52, 7.58, 0.74], [9.7, 6.31, 9.34], [8.25, 6.34, 1.46], [0.03, 2.48, 5.83], [7.23, 1.18, 1.33], [3.31, 3.87, 9.32], [4.98, 2.59, 0.91], [5.9, 6.73, 2.94], [8.14, 2.83, 4.73], [8.95, 4.13, 7.61], [3.46, 9.64, 8.01], [9.59, 10.01, 0.65], [5.34, 7.71, 5.76]], "O": [[1.67, 4.27, 7.27], [7.22, 5.96, 8.49], [7.92, 1.81, 7.14], [1.97, 6.1, 9.22], [1.73, 4.93, 3.99], [3.29, 1.25, 9.81], [5.29, 2.33, 3.62]], "Si": [[5.62, 8.62, 0.42], [8.51, 6.44, 5.02], [5.15, 9.53, 8.56], [9.23, 3.43, 9.15], [1.86, 0.87, 0.45], [8.4, 2.35, 0.79], [9.8, 6.25, 0.73], [7.26, 5.01, 1.0], [5.57, 0.96, 0.95], [2.35, 10.3, 4.63], [7.39, 7.43, 2.46], [8.15, 10.11, 1.52], [4.19, 6.5, 6.39], [3.51, 9.22, 2.12], [7.98, 9.51, 4.32], [4.38, 4.02, 7.99], [1.56, 2.93, 6.26], [3.45, 2.79, 0.2], [2.47, 0.67, 8.41], [0.79, 7.22, 9.46], [5.16, 0.71, 3.76], [4.77, 6.22, 1.75], [3.27, 4.49, 4.14], [5.46, 9.44, 5.74], [0.57, 3.49, 1.1], [9.73, 0.29, 9.49], [8.83, 2.91, 6.31], [5.78, 6.32, 9.07], [7.82, 0.21, 7.15], [5.34, 3.44, 2.39], [1.97, 7.86, 4.76], [0.43, 5.67, 3.34], [2.31, 8.58, 7.26], [3.86, 2.03, 6.13], [1.73, 4.52, 8.89], [8.75, 5.83, 7.95], [5.75, 6.39, 4.58], [7.84, 4.28, 3.98]], "Zr": [[0.46, 9.08, 2.18], [9.89, 8.74, 6.84], [9.83, 1.62, 3.83]]}}, "density": {"method": "The volume that VASP's r²SCAN+rVV10 gave after the learned potential's quench.", "known_error": "It was 4% from the measured density (root mean square) in 45 oxide glasses and dense films.", "g_per_cm3": 3.19}, "thermal_conductivity": {"method": "Calculated by the harmonic theory of Allen and Feldman, in r²SCAN+rVV10 without spin, by our plane-wave PAW DFT code. That relaxed the cell's atoms again at its volume, to 0.003 eV/Å, and found its force constants by perturbation theory, at 500 eV and Γ. They were interpolated to 4×4×4 wavevectors, with the long-ranged forces of the Born charges. A mode's diffusivity sums its couplings to the others by the heat flux, and we gave that sum's delta function a Gaussian's standard deviation of 1.8 meV, which is four spacings of the lower half of the modes. The modes have Bose–Einstein statistics, and the structure is frozen at every temperature. Anharmonicity, the long free paths of sound waves, any electrons' heat and a film's interfaces are left out.", "known_error": "It usually reads low, and it failed its check on films. For about 55 bulk oxide glasses at room temperature, it gave a median 0.8 of the measured value, and 0.65 to 1.1 for eight in ten. About a quarter of those were measured as diffusivities, which we multiplied by our own heat capacities. For 19 oxide and nitride films the median was 0.8 too, but that range was 0.5 to 1.6, and it predicted the changes between one laboratory's films no better than assuming none. In–Zn and In–Ga–Zn oxides read 0.45 to 0.75, and no oxide of Hf or Zr could be checked. Other temperatures are nearly unchecked, and the cold values can be much lower still, as Si₃N₄'s was at 100 K.", "cautions": ["Some of these results are doubtful; see the notes after them."], "at_300_k_w_per_m_k": 1.25, "along_x_y_and_z_at_300_k_w_per_m_k": [1.11, 1.3, 1.34], "by_temperature_w_per_m_k": {"100 K": 0.45, "150 K": 0.731, "200 K": 0.953, "250 K": 1.12, "300 K": 1.25, "400 K": 1.42, "500 K": 1.52, "600 K": 1.59}, "notes_on_the_results": {"cautions": ["In this cell, halving or doubling the Gaussian changes the value at 100 K by 16%."]}}, "dielectric_response": {"method": "Perturbation theory in r²SCAN+rVV10 by our DFT code, on a shifted 2×2×2 mesh, with the ions' part from the harmonic modes at Γ. One soft mode can dominate that part in a cell.", "known_error": "These weren't themselves checked against measurements. In 356 oxide cells both constants were a median 2% above those of a method in VASP, whose static constant erred by about 25% against measured oxides. That one was 1.6 to 1.8 times too high for five of nine films with much La or Zr, and only 0.4 to 0.6 of the four highest measured constants, those of Nb₂O₅, SrTa₂O₆, LaLuO₃ and a bismuth borate.", "electronic_dielectric_constant": 4.13, "static_dielectric_constant": 8.75, "mean_born_charges_e": {"N": -2.48, "O": -2.11, "Si": 3.31, "Zr": 4.38}}, "run_times": ["r²SCAN+rVV10 relaxation, perturbation theory with a field and Allen–Feldman sums in our DFT code (98 atoms): 336 s on 16 vCPUs (AMD EPYC)."]}